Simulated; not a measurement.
{"formula": "Sc2ZrNiCu2Ga3", "space_group": "Amm2", "property": "relaxed structure and formation energy", "method": {"name": "r²SCAN", "program": "dft", "known_error": "On alloys and other crystals with few anions or none in our tests, it missed measured formation enthalpies by 0.05 eV per atom and volumes by 1.5% on average. Its competing phases and elements may have used any of our builds. Put on one zero, their energies agreed within 0.13 meV per atom in nine of ten, but about one magnetic run in fifty ended in another state."}, "notes": ["A learned potential took the relaxation's first steps, and DFT finished it. No distortion of lower symmetry was looked for, except any that an order of spins or orbitals brings, so the crystal may be unstable against one.", "The hull is built from a list of measured and predicted phases of these elements, in the same method. Most of those were relaxed by a learned potential and then loosely by DFT, which in a few left the potential's cell as it was.", "In our tests the cohesive energies of 22 transition metals missed by 0.4 eV per atom on average, and a compound carries its elements' errors in proportion.", "The states at the Fermi level are averaged over about 0.1 eV.", "A label such as Ga1 counts that element's sites, in the structure's order.", "Our list of phases has no other structure of this formula, so none was compared."], "values": {"formation_energy_eV_per_atom": -0.572, "energy_above_hull_meV_per_atom": 32, "cohesive_energy_eV_per_atom": 4.43, "band_gap_eV": 0.0, "states_at_fermi_level_per_eV_per_atom": 0.44, "unenhanced_sommerfeld_coefficient_mJ_per_K2_per_mol_of_atoms": 1.05, "density_g_per_cm3": 6.69, "volume_Å3_per_atom": 15.9, "magnetic_order": "none", "dimensions_of_bonding": 3, "is_polar": true, "nearest_neighbours_Å": {"Ni–Ga": 2.48, "Cu–Ga": 2.58, "Sc–Cu": 2.73, "Zr–Cu": 2.74}, "neighbours": {"Sc": "4 Cu at 2.73 Å, 1 Ni at 2.75 Å, 6 Ga (2 at 2.94, 2 at 2.98 and 2 at 2.99 Å), 4 Sc (2 at 3.53 and 2 at 3.60 Å) and 2 Zr at 3.60 and 3.62 Å", "Zr": "4 Cu at 2.74 Å, 1 Ni at 2.75 Å, 6 Ga (2 at 2.92 and 4 at 2.99 Å), 2 Zr at 3.53 Å and 4 Sc (2 at 3.60 and 2 at 3.62 Å)", "Ni": "6 Ga at 2.48 Å, 1 Zr at 2.75 Å and 2 Sc at 2.75 Å", "Cu": "3 Ga (1 at 2.58, 1 at 2.59 and 1 at 2.60 Å), 4 Sc at 2.73 Å and 2 Zr at 2.74 Å", "Ga1": "2 Ni at 2.48 Å, 2 Cu at 2.60 Å, 2 Zr at 2.92 Å, 4 Sc at 2.99 Å and 2 Ga at 3.02 Å", "Ga2": "2 Ni at 2.48 Å, 2 Cu at 2.58 and 2.59 Å, 4 Sc (2 at 2.94 and 2 at 2.98 Å), 2 Zr at 2.99 Å and 2 Ga at 3.02 and 3.03 Å"}, "shortest_distances_of_other_pairs_Å": {"Ni–Ni": 3.53, "Cu–Cu": 3.53}, "lowest_mixture_of_other_formulas": [{"formula": "ScCuGa", "space_group": "Imm2", "share_of_atoms": 0.667, "formation_energy_eV_per_atom": -0.561, "structure_is_from": "Alexandria"}, {"formula": "ZrNiGa", "space_group": "P-62m", "share_of_atoms": 0.333, "formation_energy_eV_per_atom": -0.691, "structure_is_from": "the Materials Project"}], "energy_above_that_mixture_meV_per_atom": 32}, "structure": {"cell": {"a": 3.534, "b": 11.886, "c": 6.814}, "sites": [["Sc", "4d", 0, 0.2009, 0], ["Zr", "2a", 0, 0, 0.3962], ["Ni", "2a", 0, 0, 0.7995], ["Cu", "4e", 0.5, 0.1674, 0.3], ["Ga", "2b", 0.5, 0, 0.0552], ["Ga", "4e", 0.5, 0.1277, 0.6724]], "relaxed_in": "r²SCAN", "before_relaxation": {"source": "a calculated one from the Open Quantum Materials Database", "space_group": "Amm2", "cell": {"a": 3.597, "b": 11.889, "c": 6.815}, "sites": [["Sc", "4d", 0, 0.2019, 0], ["Zr", "2a", 0, 0, 0.3931], ["Ni", "2a", 0, 0, 0.8009], ["Cu", "4e", 0.5, 0.168, 0.2986], ["Ga", "2b", 0.5, 0, 0.0547], ["Ga", "4e", 0.5, 0.1267, 0.6715]]}}, "notes_on_the_results": {"notes": ["The formation energy is relative to hcp Sc (ferromagnetic in r²SCAN, unlike the real metal; the moments lower that metal by about 40 meV per Sc atom), ω-Zr (lower in r²SCAN than its usual form), ferromagnetic fcc Ni, fcc Cu and α-Ga.", "No lower state came from starting with parallel or opposed spins."]}, "run_times": {"relaxation_and_ground_state": ["The learned potential PET-OMat, first guess at the structure, which DFT may not use (9 atoms): 9 s on 4 vCPUs (AMD EPYC).", "r²SCAN single point, 11 runs (9 atoms): from 16 s (210 k-points, light settings) to 32 s (560 k-points) on 4 vCPUs (AMD EPYC), summing to 3.9 min.", "r²SCAN single point, 5 runs (18 atoms, spin-polarised, light settings): from 17 s (5×5×5 k-mesh) to 28 s (120 k-points) on 16 vCPUs, summing to 1.9 min.", "r²SCAN relaxation, 2 runs (9 atoms): 17 s (300 k-points, 8 steps) and 27 s (560 k-points, 6 steps) on 16 vCPUs (AMD EPYC).", "r²SCAN single point with band energies (9 atoms, 360 k-points, bands at 265 k-points): 21 s on 16 vCPUs (AMD EPYC).", "Together these used 64 vCPU-minutes."]}}